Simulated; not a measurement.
{"formula": "Ca2LaSbO6", "space_group": "P2_1/c", "property": "band gap under pressure", "method": {"name": "r²SCAN, from cells of slightly less and more volume with the shape and atoms relaxed, at 0 K", "program": "dft", "known_error": "In our tests of r²SCAN on nine mostly stiff crystals without moments, the gap's dE/d ln V was on average 1.0 eV from the measured one and its dE/dP 7 meV per GPa, though a soft crystal's error per GPa can be many times that."}, "notes": ["The slopes leave out spin–orbit coupling, which can change them.", "The remaining notes are on the crystal's structure and ground state.", "A real form can lie above another if it is made at high pressure or temperature. DFT can also misrank two forms, as r²SCAN puts rutile above anatase, and hcp Co above bcc.", "The gap in r²SCAN is typically 20 to 30% too narrow, by our tests."], "values": {"gap_slope_with_pressure_meV_per_GPa": 24.1, "gap_slope_with_log_volume_eV": -3.14, "least_direct_gap_slope_with_log_volume_eV": -4.55, "hydrostatic_bulk_modulus_GPa": 130}, "structure": {"cell": {"a": 5.67, "b": 5.984, "c": 10.044, "beta": 124.73}, "sites": [["Ca", "4e", 0.2497, 0.0488, 0.737], ["La", "2a", 0, 0, 0], ["Sb", "2d", 0.5, 0, 0.5], ["O", "4e", 0.1551, 0.0756, 0.278], ["O", "4e", 0.2553, 0.6708, 0.046], ["O", "4e", 0.4191, 0.2249, 0.0838]], "relaxed_in": "r²SCAN", "starting_structure": "a calculated one from the Materials Project"}, "ground_state": {"method": "r²SCAN", "program": "dft", "energy_above_hull_meV_per_atom": 64, "band_gap_eV": 4.29, "band_gap_with_spin_orbit_eV": 4.29, "magnetic_order": "none"}, "notes_on_the_results": {"notes": ["With 2% less and more volume (steps of 0.02 in ln V), and the shape and atoms relaxed, the pressure changes by +2.72 and −2.49 GPa, which is a bulk modulus of 130 GPa. Each 1% of volume changes a by 0.33%, b by 0.27% and c by 0.38%, and the angles too.", "The r²SCAN gap changes by +61 meV when squeezed and by −64 meV when stretched, so dE/d ln V is −3.14 eV and dE/dP is 24.1 meV per GPa.", "The least direct gap changes by +90 meV when squeezed and by −92 meV when stretched, so its dE/d ln V is −4.55 eV and its dE/dP is 34.9 meV per GPa.", "The remaining notes are on the crystal's structure and ground state.", "The crystal lies 64 meV per atom above another structure of this formula, one from the Materials Project in space group Pc."]}, "run_times": {"this_property": ["r²SCAN relaxation in a fixed cell, 9 runs (20 atoms, 140 k-points): from 15 s (1 step) to 24 s (5 steps) on 16 vCPUs, summing to 2.7 min.", "r²SCAN single point with band energies, 3 runs (20 atoms, 36 k-points, bands at 56 k-points): 10 to 11 s each on 16 vCPUs (AMD EPYC), summing to 31 s.", "Together these used 51 vCPU-minutes."]}}